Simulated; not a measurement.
{"formula": "AgCr3O8", "space_group": "C2/m", "property": "relaxed structure and formation energy", "method": {"name": "r²SCAN+U (U = 1 eV on Cr)", "program": "dft", "known_error": "On oxides and halides with a U in our tests, it missed measured formation enthalpies by 0.03 eV per atom and volumes by 1% on average. Its competing phases and elements may have used any of our builds. Put on one zero, their energies agreed within 0.13 meV per atom in nine of ten, but about one magnetic run in fifty ended in another state."}, "notes": ["A learned potential took the relaxation's first steps, and DFT finished it. No distortion of lower symmetry was looked for, except any that an order of spins or orbitals brings, so the crystal may be unstable against one.", "The hull is built from a list of measured and predicted phases of these elements, in the same method. Most of those were relaxed by a learned potential and then loosely by DFT, which in a few left the potential's cell as it was.", "The energies of the metals with a U, and of O₂, F₂ and Cl₂, each have a shift that is fitted to measured formation enthalpies.", "A label such as Cr1 counts that element's sites, in the structure's order.", "The formation energy is relative to fcc Ag, Cr's fitted energy and O₂'s fitted energy.", "Our list of phases has no other structure of this formula, so none was compared.", "The relaxed crystal is itself among the listed phases, one from the Materials Project.", "Its gap is called direct or indirect in the zone of the magnetic cell, which is twice as large as the crystal's primitive cell and folds its bands.", "In our tests on oxides, the gap in r²SCAN with a U missed measured ones by 0.5 eV on average, and was about as often too wide as too narrow.", "r²SCAN+U can choose the wrong magnetic order, or give one to a crystal that really has none."], "values": {"formation_energy_eV_per_atom": -1.646, "energy_above_hull_meV_per_atom": 0, "band_gap_eV": 1.39, "gap_is_direct": false, "least_direct_gap_eV": 1.4, "density_g_per_cm3": 4.07, "volume_Å3_per_atom": 13.32, "magnetic_order": "antiferromagnetic", "kind_of_order_is_decided_in_this_method": true, "net_moment_μB_per_formula_unit": 0.0, "dimensions_of_bonding": 3, "is_polar": false, "nearest_neighbours_Å": {"Cr–O": 1.6, "Ag–O": 2.24}, "neighbours": {"Ag": "6 O (2 at 2.24 and 4 at 2.48 Å)", "Cr1": "6 O (2 at 1.94 and 4 at 1.97 Å) [CrO₆ octahedron]", "Cr2": "4 O (1 at 1.60, 1 at 1.64 and 2 at 1.68 Å) [CrO₄ tetrahedron]", "O1": "2 Cr at 1.64 and 1.94 Å (143° apart)", "O2": "1 Cr at 1.60 Å and 1 Ag at 2.24 Å (Cr–O–Ag 129°)", "O3": "2 Cr at 1.68 and 1.97 Å (134° apart) and 1 Ag at 2.48 Å"}, "shortest_distances_of_other_pairs_Å": {"Cr–Cr": 3.36, "Ag–Cr": 3.45}, "lowest_mixture_of_other_formulas": [{"formula": "Ag2Cr2O7", "space_group": "P-1", "share_of_atoms": 0.458, "formation_energy_eV_per_atom": -1.287, "structure_is_from": "the Materials Project"}, {"formula": "Cr5O12", "space_group": "Pbcn", "share_of_atoms": 0.354, "formation_energy_eV_per_atom": -1.84, "structure_is_from": "the Materials Project"}, {"formula": "CrO2", "space_group": "P4_2/mnm", "share_of_atoms": 0.188, "formation_energy_eV_per_atom": -2.077, "structure_is_from": "the Materials Project"}], "energy_above_that_mixture_meV_per_atom": -15}, "structure": {"cell": {"a": 8.457, "b": 5.49, "c": 6.89, "beta": 92.21}, "sites": [["Ag", "2a", 0, 0, 0], ["Cr", "2c", 0, 0, 0.5], ["Cr", "4i", 0.3524, 0, 0.2784], ["O", "4i", 0.2248, 0, 0.4511], ["O", "4i", 0.261, 0, 0.0707], ["O", "8j", 0.0348, 0.2481, 0.7036]], "relaxed_in": "r²SCAN+U (U = 1 eV on Cr)", "before_relaxation": {"source": "a calculated one from the Materials Project", "space_group": "C2/m", "cell": {"a": 8.421, "b": 5.494, "c": 6.844, "beta": 92.12}, "sites": [["Ag", "2a", 0, 0, 0], ["Cr", "2c", 0, 0, 0.5], ["Cr", "4i", 0.3535, 0, 0.2773], ["O", "4i", 0.2244, 0, 0.452], ["O", "4i", 0.2616, 0, 0.0664], ["O", "8j", 0.033, 0.2469, 0.7043]]}}, "notes_on_the_results": {"notes": ["Through its 6 O, Ag shares edges with 2 Cr, and corners with 6 Cr. Through its 6 O, Cr1 shares edges with 2 Ag, and corners with 6 Cr (Cr–O–Cr 134 to 143°). Through its 4 O, Cr2 shares corners with 3 Ag and 3 Cr (Cr–O–Cr 134 to 143°).", "Occupations of the d shells' natural orbitals, out of 1 for each spin, with U = 1 eV on Cr: Cr1, majority 0.96, 0.95, 0.94, 0.30 × 2 and minority 0.24 × 2, 0.10, 0.09 × 2; Cr2, majority 0.46, 0.45, 0.44, 0.43, 0.42 and minority 0.44 × 2, 0.43, 0.42, 0.38."]}, "run_times": {"relaxation_and_ground_state": ["r²SCAN+U single point, 10 runs: from 10 s (12 atoms, 48 k-points, light settings) to 21 s (24 atoms, 24 k-points, spin-polarised, light settings) on 4 vCPUs (AMD EPYC), summing to 2.2 min.", "r²SCAN+U single point, 5 runs (spin-polarised): from 8 s (24 atoms, 24 k-points, light settings) to 66 s (24 atoms, 144 k-points) on 16 vCPUs (AMD EPYC), summing to 1.8 min.", "r²SCAN+U relaxation (12 atoms, 64 k-points, spin-polarised, 7 steps): 12 s on 16 vCPUs (AMD EPYC).", "r²SCAN+U single point with band energies, 3 runs (24 atoms, 144 k-points, spin-polarised): from 43 s (bands at 15 k-points) to 57 s (bands at 101 k-points) on 16 vCPUs (AMD EPYC), summing to 2.5 min.", "Together these used 80 vCPU-minutes."]}}